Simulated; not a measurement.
{"material": "A free film of rock salt (Fm-3m) MgO with (110) faces, 3 layers of cations thick, at its crystal's own lattice, bare", "series": ["A free film of rock salt (Fm-3m) MgO with (110) faces, at its crystal's own lattice, bare. What changes is the thickness.", "A free film of a compound in the phase rock salt (Fm-3m) with (110) faces, 3 layers of cations thick, at its crystal's own lattice, bare. What changes is the compound."], "method": "Plane-wave PAW DFT in VASP 6.6.1, with static nuclei and a 600 eV cutoff, on a neutral periodic film of Mg3O3 with 14 Å of vacuum and a dipole correction. It was cut from the crystal's r²SCAN+rVV10 structure (indexed on a cell of 4.187, 4.187 and 4.187 Å at 90.0°, 90.0° and 90.0°), with a face of 2.961 × 4.187 Å at 90.0°. Energies are on a 5×2 k-mesh that is shifted off Γ. Levels are on a 6×4 one with Γ, which can miss a band's edge, and so are HSE06's energies, as differences from r²SCAN+rVV10's. One-shot HSE06 is HSE06's energy and levels on r²SCAN+rVV10's orbitals, without self-consistency. There is no vibrational energy, substrate or electrode. The learned potential PET-MAD, with an electrostatic term of ours, relaxed 124 arrangements of a face on 1 cut between the layers of cations, with the inside held, and then 10 whole films. It also relaxed 1 start made from the forms that like films take at another thickness or strain, in a smaller cell or in a like compound. With steps from PET-MAD, r²SCAN+rVV10 relaxed 1 structure. No larger cell was searched, and no other phase unless this film or a like one fell into it. Every atom was free, with no symmetry. The other functionals' values are single points on that structure and on its crystal's. By our own marks, a film keeps its phase if at most a twentieth of its middle layers' bonds break, as few are new, and as vectors they lie within 0.35 Å of the crystal's on average. A bond that moves by over 1.2 Å counts as broken.", "known_errors": ["r²SCAN+rVV10's bare surface energies, as means over Wulff shapes, against 17 measured on oxides, nearly all by calorimetry on powders: 28% off on average (our mark is 25%), and 7 are too large in size; the changes between them are 79% off (mark 50%), and 37 of 49 go the right way. This missed our marks. The measurements disagree too: monoclinic ZrO2 has 3.45 J/m² by its heat of solution (Radha et al., 2009), and 1.93 by that of adsorbing water (Drazin and Castro, 2015).", "r²SCAN+rVV10's shifts of the outer atoms, against 18 from diffraction on TiO2, Al2O3, MgO and ZnO: 64% off on average (our mark is 40%), and 12 are too large in size; 16 of 18 have the right sign. This missed our marks.", "The crystals' ionisation energies in HSE06, one-shot or self-consistent, against 9 from photoemission on oxides and GaN: 7% off on average (our mark is 10%), and 3 are too large in size; the changes between them are 71% off (mark 50%), and 24 of 27 go the right way. This missed our marks.", "A search with twice the effort, from another seed, found a lower form, by over 0.02 J/m², in 0 of 40 bare films that keep their phase. The largest gain was 0.00 J/m², or 0% of their mean surface energy.", "The records give the forms so found, but a film with no such start may have missed as much.", "In PBEsol, Quantum ESPRESSO's energies for each area differ from VASP's by 1.1% on average, in 82 of our bare films.", "On average over the 12 of our bare MgO films that had both, one-shot HSE06 differs from self-consistent HSE06 by 0.3% in the energy for each area, +0.18 eV (+3.1%) in the ionisation energy and +0.05 eV (+1.3%) in the gap."], "thickness_at_the_crystal's_density_nm": 0.44, "r²SCAN+rVV10_phase": "Of the 6 bonds that its middle has as cut, it has broken 0, and it has made 0 new. As vectors they lie 0.06 Å from the crystal's. The coordination there is 6.0. So it keeps its phase.", "energies": {"about": "The film's energy over that of its crystal, for the area of its two faces, so it's their mean.", "surface_energy_J_per_m2": {"r²SCAN+rVV10": 2.81, "r²SCAN": 2.646, "PBEsol": 2.481, "LDA": 2.674, "one-shot HSE06": 2.544, "HSE06": 2.537, "spread_as_percent_of_the_main_value": 12}, "the_compound's_usual_phase": "rock salt (Fm-3m)", "the_film's_energy_over_that_phase's_crystal_meV_per_cation": {"r²SCAN+rVV10": 1449.3, "r²SCAN": 1364.8, "PBEsol": 1279.6, "LDA": 1379.2, "one-shot HSE06": 1311.9, "HSE06": 1308.5}}, "r²SCAN+rVV10_stress": {"about": "The film's stress beyond its crystal's, as the mean of its two faces. It's positive where a face would shrink, and x is along the cell's first axis.", "surface_stress_N_per_m": {"xx": -4.03, "yy": 7.73, "xy": 0.0}}, "levels_eV": {"the_top's_vacuum_over_the_bottom's": {"r²SCAN+rVV10": 0.0, "r²SCAN": 0.0, "PBEsol": 0.0, "LDA": 0.0, "HSE06": 0.0}, "about_the_edges": "Against the vacuum beside each face. The film's own edges are its last filled and first empty levels, wherever in the film they lie. The crystal's edges are those of the bulk, placed by the mean potential at the middle layers' cations, so they leave out surface states and confinement.", "the_film's_own_edges": {"r²SCAN+rVV10": {"top": {"ionisation_energy": 4.62, "electron_affinity": 2.79}, "bottom": {"ionisation_energy": 4.62, "electron_affinity": 2.79}, "gap": 1.83}, "one-shot HSE06": {"top": {"ionisation_energy": 5.44, "electron_affinity": 2.72}, "bottom": {"ionisation_energy": 5.44, "electron_affinity": 2.72}, "gap": 2.72}, "HSE06": {"top": {"ionisation_energy": 5.24, "electron_affinity": 2.55}, "bottom": {"ionisation_energy": 5.24, "electron_affinity": 2.55}, "gap": 2.68}}, "the_crystal's_edges": {"r²SCAN+rVV10": {"top": {"ionisation_energy": 4.91, "electron_affinity": -0.84}, "bottom": {"ionisation_energy": 4.91, "electron_affinity": -0.84}, "gap": 5.75}, "one-shot HSE06": {"top": {"ionisation_energy": 5.7, "electron_affinity": -0.9}, "bottom": {"ionisation_energy": 5.7, "electron_affinity": -0.9}, "gap": 6.6}, "HSE06": {"top": {"ionisation_energy": 5.45, "electron_affinity": -1.18}, "bottom": {"ionisation_energy": 5.45, "electron_affinity": -1.18}, "gap": 6.63}}, "a_triplet's_energy_over_this_state_in_r²SCAN+rVV10": "about 3.5. "}, "r²SCAN+rVV10_structure": {"about": "Coordinations are Hoppe's effective ones, with their weighted bond lengths. An anion's charge is Bader's, with its hydrogens'. A face's anions are those down to 1.2 Å under its outer layer of cations.", "space_group_within_0.05_A": "Pmmm", "its_cut_leaves_two_like_faces": true, "the_crystal": {"coordination": 6.0, "bond_A": 2.093, "bader_charge_e": 1.67, "anions": ["1 O on 6 cations at 2.09 Å, -1.67 e"]}, "layers_of_cations_from_the_top": {"coordination": [4.0, 6.0, 4.0], "bond_A": [2.057, 2.074, 2.057], "bader_charge_e": [1.65, 1.66, 1.65]}, "spacings_between_them_A": [1.383, 1.383], "their_changes_from_the_crystal's_percent": [-6.6, -6.6], "each_face's_anions_and_any_foreign_ones_inside": {"top": ["1 O on 4 cations at 2.08 Å, -1.64 e"], "bottom": ["1 O on 4 cations at 2.08 Å, -1.64 e"]}, "cell_A": [[2.961, 0.0, 0.0], [0.0, 4.187, 0.0], [0.0, 0.0, 16.9]], "fractional_positions": {"O": "0.5001 0.9999 0.5852; 0.0001 0.4999 0.5000; 0.5001 0.9998 0.4148", "Mg": "0.5001 0.4999 0.5818; 0.0001 0.9999 0.5000; 0.5001 0.4998 0.4182"}}, "run_times": ["a crystal's r²SCAN+rVV10 relaxation in VASP, with steps from PET-MAD (2 atoms): 89 s on 8 vCPUs (AMD EPYC).", "a search of the faces with the learned potential PET-MAD, 2 runs (6 atoms): 46 to 69 s each on 16 vCPUs (AMD EPYC).", "a film's r²SCAN+rVV10 relaxation in VASP, with steps from PET-MAD (6 atoms): 126 s on 8 vCPUs (AMD EPYC).", "relaxations with the learned potential PET-MAD (6 atoms): 26 s on 8 vCPUs (AMD EPYC).", "a film's single points in VASP, in r²SCAN+rVV10, r²SCAN, PBEsol and the LDA, with Bader's charges by critic2 (6 atoms): 143 s on 8 vCPUs (Intel Xeon).", "a film's r²SCAN+rVV10 single point in VASP, as a triplet (6 atoms): 142 s on 8 vCPUs (AMD EPYC).", "a film's one-shot HSE06 single point in VASP, after one in r²SCAN+rVV10 (6 atoms): 145 s on 8 vCPUs (AMD EPYC).", "a film's HSE06 single point in VASP, after one in r²SCAN+rVV10 (6 atoms): 171 s on 16 vCPUs (AMD EPYC).", "a crystal's single points in VASP, in r²SCAN+rVV10, r²SCAN, PBEsol and the LDA, with Bader's charges by critic2, 2 runs (2 atoms): 75 to 153 s each on 8 vCPUs (AMD EPYC, Intel Xeon).", "a crystal's one-shot HSE06 single point in VASP, after one in r²SCAN+rVV10, 2 runs (2 atoms): 71 to 81 s each on 8 vCPUs (AMD EPYC).", "a crystal's HSE06 single point in VASP, after one in r²SCAN+rVV10, 2 runs (2 atoms): 366 to 424 s each on 16 vCPUs (AMD EPYC)."]}